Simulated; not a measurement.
{"formula": "WRhIr4", "space_group": "Cmmm", "property": "orbital make-up of the electronic states", "method": {"name": "r²SCAN, with Löwdin's projections of the states", "program": "our DFT code", "known_error": "In our tests on 61 crystals, our DFT code and VASP agreed within 0.05 eV on a centre and 1 point on a share nine times in ten, but another choice of orbitals often changes a share by 10 to 60% of itself, and typically moves a centre by 0.1 eV, or by 0.3 for an early metal's d and 0.7 for a metal's p."}, "notes": ["Our DFT code projects the states on free atoms' orbitals, made orthogonal by Löwdin's method, and our own script averages over energy, so counts and shares are approximate.", "A shell's centre is the mean energy of the middle 80% of its filled states, over all its element's atoms, and its marks are the means around their 10% and 90% points. Its count includes its share of the bonds, so a formally empty shell has one too.", "Energies are from the Fermi level, and states are counted down to −12 eV, or −17 for W 5d. A shell may have gaps between its marks, so its centre is a mean and needn't be a level. Weight in a distant band can pull a mark far out, and the centre too.", "Densities of states are of both spins, and are converged to about 5%, except beside narrow peaks and in dips. Those at the Fermi level are averaged over about 0.1 eV, so beside a steep edge they take in its tail.", "The rest of the states lies in shells that aren't named, such as most elements' outer s, or in no orbital, as between the atoms. Most metals' empty p shells aren't projected on, so their neighbours' counts and shares take in part of that weight.", "These states are calculated without spin–orbit coupling, which would split Ir 5d and W 5d."], "values": {"filled_shells": {"W 5d": {"electrons_per_atom": 4.8, "centre_eV": -3.98, "lower_mark_eV": -6.7, "upper_mark_eV": -1.2}, "Rh 4d": {"electrons_per_atom": 8.1, "centre_eV": -3.7, "lower_mark_eV": -6.4, "upper_mark_eV": -1.2}, "Ir 5d": {"electrons_per_atom": 7.9, "centre_eV": -3.73, "lower_mark_eV": -6.6, "upper_mark_eV": -1.0}}, "states_at_the_fermi_level_per_eV_per_atom": 0.56, "mean_states_per_eV_per_atom_in_ranges_from_the_fermi_level": {"−1.5 to 0 eV": 0.84, "−0.3 to 0 eV": 0.6, "0 to 0.3 eV": 0.58, "0 to 1.5 eV": 0.82}, "shares_at_the_fermi_level_percent": {"Ir 5d": 70, "Rh 4d": 14, "W 5d": 10, "the rest": 7}, "states_at_the_fermi_level_per_eV_per_atom_of_its_element": {"W 5d": 0.33, "Rh 4d": 0.47, "Ir 5d": 0.59}}, "structure": {"cell": {"a": 3.856, "b": 11.497, "c": 3.879}, "sites": [["W", "2a", 0, 0, 0], ["Rh", "2c", 0.5, 0, 0.5], ["Ir", "4i", 0, 0.3405, 0], ["Ir", "4j", 0, 0.1669, 0.5]], "relaxed_in": "r²SCAN", "starting_structure": "a calculated one from the Alexandria database"}, "ground_state": {"method": "r²SCAN", "program": "our DFT code", "energy_above_hull_meV_per_atom": 26, "magnetic_order": "none"}, "notes_on_the_results": {"notes": ["Within 1.5 eV of the Fermi level the density of states, per eV and atom and averaged over about 0.1 eV, is highest (1.09) at −0.95 eV. Within 1.5 eV of the Fermi level it is lowest (0.56) at the Fermi level."]}, "run_times": {"this_property": ["Our DFT code, r²SCAN single point with density of states (6 atoms, 900 k-points, 5,508-point k-mesh for the density of states): 23 s on 16 vCPUs (AMD EPYC)."]}}